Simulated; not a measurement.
{"material": "amorphous Al₅₇Ca₄₃ oxide", "nominal_atomic_percent": {"Al": 24.95, "Ca": 18.82, "O": 56.24}, "how_its_cells_were_made": "The learned potential PET-MAD-S 1.6 cooled 6 melts of about 99 atoms (starting temperature 3400 to 4000 K) at 74 to 87 K/ps, with its pressure corrected to DFT's, to 45% of their starting temperature, and then to 300 K in a few ps. VASP, in r²SCAN+rVV10 without spin, then relaxed each glass's atoms and volume at 0 K. Springs kept the hot anions from pairing. So fast a quench leaves more disorder than a real glass has, and the composition may really crystallise or unmix.", "cells": 6, "density": {"method": "The volume that VASP's r²SCAN+rVV10 gave after the learned potential's quench.", "known_error": "It was 4% from the measured density (root mean square) in 45 oxide glasses and dense films.", "g_per_cm3": 2.93}, "thermal_conductivity": {"method": "Calculated by the harmonic theory of Allen and Feldman, in r²SCAN+rVV10 without spin, by our plane-wave PAW DFT code. That relaxed each cell's atoms again at its volume, to 0.003 eV/Å, and found its force constants by perturbation theory, at 500 eV and Γ. They were interpolated to 4×4×4 wavevectors, with the long-ranged forces of the Born charges. A mode's diffusivity sums its couplings to the others by the heat flux, and we gave that sum's delta function a Gaussian's standard deviation of 1.2 meV, which is four spacings of the lower half of the modes. The modes have Bose–Einstein statistics, and the structure is frozen at every temperature. Anharmonicity, the long free paths of sound waves, any electrons' heat and a film's interfaces are left out.", "known_error": "It usually reads low, and it failed its check on films. For about 55 bulk oxide glasses at room temperature, it gave a median 0.8 of the measured value, and 0.65 to 1.1 for eight in ten. About a quarter of those were measured as diffusivities, which we multiplied by our own heat capacities. For 19 oxide and nitride films the median was 0.8 too, but that range was 0.5 to 1.6, and it predicted the changes between one laboratory's films no better than assuming none. In–Zn and In–Ga–Zn oxides read 0.45 to 0.75, and no oxide of Hf or Zr could be checked. Other temperatures are nearly unchecked, and the cold values can be much lower still, as Si₃N₄'s was at 100 K.", "numerical_tests": "In tests on three to fourteen oxide cells each, other k-points, a higher cutoff or HSE06 moved the value at 300 K by under 2%. Twice the atoms moved Al₂O₃'s by 2%, and SiO₂'s by −1 ± 8%. VASP's force constants, with our own sum, agreed within 3% in two cells.", "at_300_k_w_per_m_k": 1.08, "its_standard_error_over_the_cells": 0.02, "by_cell_at_300_k_w_per_m_k": {"1": 1.07, "2": 1.13, "3": 1.09, "4": 1.13, "5": 1.04, "6": 1.01}, "thermal_diffusivity_at_300_k_mm2_per_s": 0.484, "by_temperature_w_per_m_k": {"100 K": 0.528, "150 K": 0.753, "200 K": 0.903, "250 K": 1.01, "300 K": 1.08, "400 K": 1.17, "500 K": 1.22, "600 K": 1.25}}, "minimum_thermal_conductivity": {"method": "Cahill and Pohl's formula, for comparison, with the speeds of sound from Voigt's averages of VASP's r²SCAN+rVV10 elastic constants. For those a learned potential proposed how the ions follow a strain.", "known_error": "For about 75 oxides and nitrides, the value at 300 K was a median 1.0 times the measured one, and 0.7 to 1.6 for eight in ten. Such cells' Young's moduli average about a fifth under the measured ones, so the speeds are probably a tenth low.", "longitudinal_and_transverse_speeds_km_per_s": [6.64, 3.55], "at_300_k_w_per_m_k": 1.1, "at_high_temperature_w_per_m_k": 1.4}, "thermodynamics": {"method": "Our harmonic sums over the same r²SCAN+rVV10 modes of our DFT code, at constant volume.", "known_error": "They weren't checked against measurements. They leave out anharmonicity, expansion, the glass transition and the configurational entropy.", "heat_capacity_j_per_g_k": {"100 K": 0.283, "150 K": 0.448, "200 K": 0.579, "250 K": 0.681, "300 K": 0.759, "400 K": 0.864, "500 K": 0.926, "600 K": 0.965}, "vibrational_entropy_at_300_k_j_per_k_and_mole_of_atoms": 17.1, "zero_point_energy_mev_per_atom": 78.1}, "vibrations": {"method": "Our sums over the same harmonic r²SCAN+rVV10 modes and Allen–Feldman diffusivities of our DFT code, with the cells pooled. A participation ratio is 1 where all atoms share a mode's energy equally.", "known_error": "They weren't checked against measurements. In four cells of various glasses, VASP's wavenumbers agreed within about 5 cm⁻¹ (root mean square). So small a cell describes the lowest band poorly, and overstates a localised mode's participation ratio.", "columns": ["per cent of the modes", "their mean diffusivity in mm²/s", "per cent of the conductivity at 300 K", "their mean participation ratio at Γ", "per cent of the infrared intensity at Γ, by the Born charges of every cell"], "by_wavenumber_per_cm": {"0 to 100": [5.3, 0.92, 14.1, 0.33, 1.1], "100 to 200": [16.2, 0.645, 29.2, 0.39, 4.6], "200 to 300": [17.8, 0.535, 24.6, 0.46, 9.6], "300 to 400": [15.5, 0.424, 15.3, 0.47, 13.3], "400 to 500": [12.0, 0.359, 8.7, 0.41, 12.2], "500 to 600": [7.3, 0.225, 2.8, 0.29, 7.5], "600 to 700": [7.7, 0.209, 2.2, 0.24, 13.8], "700 to 800": [8.0, 0.171, 1.5, 0.18, 18.3], "800 to 900": [7.5, 0.204, 1.3, 0.16, 15.1], "900 to 1000": [2.5, 0.164, 0.3, 0.08, 3.9], "1000 to 1100": [0.2, 0.02, 0.0, 0.02, 0.5]}}, "dielectric_response": {"method": "Perturbation theory in r²SCAN+rVV10 by our DFT code, on a shifted 2×2×2 mesh, with the ions' part from the harmonic modes at Γ. One soft mode can dominate that part in a cell, so these are medians over every cell.", "known_error": "These weren't themselves checked against measurements. In 356 oxide cells both constants were a median 2% above those of a method in VASP, whose static constant erred by about 25% against measured oxides. That one was 1.6 to 1.8 times too high for five of nine films with much La or Zr, and only 0.4 to 0.6 of the four highest measured constants, those of Nb₂O₅, SrTa₂O₆, LaLuO₃ and a bismuth borate.", "electronic_dielectric_constant": 2.87, "static_dielectric_constant": 9.96, "mean_born_charges_e": {"Al": 2.52, "Ca": 2.32, "O": -1.89}}, "run_times": ["r²SCAN+rVV10 relaxation, perturbation theory with a field and Allen–Feldman sums in our DFT code, 6 runs (96 to 103 atoms): 379 to 441 s each on 16 vCPUs (AMD EPYC)."]}